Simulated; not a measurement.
{"formula": "PdCuGa5", "space_group": "C2/c", "property": "Bader charges", "method": {"name": "r²SCAN, with Bader's analysis of the density", "program": "our DFT code", "known_error": "In our tests on over 100 crystals, our DFT code's and VASP's mean charges of an element differed by 0.01 e in the median, and by about 0.3 e at most, in perchlorates, where our DFT code's match a calculation with all the electrons."}, "notes": ["A Bader charge is not an oxidation state: in a salt it's usually smaller, and in an alloy it also counts how the atoms share the space.", "Our own script averages the atoms' charges, and gives any maximum of the density on a bond between two like atoms of a non-metal or metalloid to those atoms.", "Electrons between the atoms, as in an electride, count as an atom's unless the density has a maximum there."], "values": {"mean_charges_e": {"Pd": -0.77, "Cu": -0.3, "Ga": 0.21}, "mean_basin_volumes_Å3": {"Pd": 19.4, "Cu": 15.2, "Ga": 16.2}}, "structure": {"cell": {"a": 6.795, "b": 6.847, "c": 9.93, "beta": 91.25}, "sites": [["Pd", "4a", 0, 0, 0], ["Cu", "4e", 0, 0.4838, 0.25], ["Ga", "4e", 0, 0.1152, 0.25], ["Ga", "8f", 0.1356, 0.3804, 0.0348], ["Ga", "8f", 0.178, 0.2321, 0.653]], "relaxed_in": "r²SCAN", "starting_structure": "a calculated one from the Alexandria database"}, "ground_state": {"method": "r²SCAN", "program": "our DFT code", "energy_above_hull_meV_per_atom": 122, "magnetic_order": "none"}, "run_times": {"this_property": ["Our DFT code, r²SCAN single point with Bader charges (14 atoms, 384 k-points): 52 s on 16 vCPUs (Intel Xeon)."]}}